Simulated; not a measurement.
{"formula": "Pd2GaBi", "space_group": "Pmmn", "property": "plasma frequency and Fermi velocity", "method": {"name": "r²SCAN", "program": "The DFT code and BoltzTraP2 26.3.1", "known_error": "In our tests on 28 metals, its plasma frequencies missed the measured ones by 13% in the median and were mostly too high, most of all in the magnets Fe and FeSn, at 1.7 and 2.6 times the measured."}, "notes": ["BoltzTraP2 interpolated the bands from 4004 irreducible k-points. The sums over the Fermi surface are at 300 K, without spin–orbit coupling. The plasma frequency is Drude's, unscreened. All electrons are taken to have one mean free path λ, which isn't calculated. Correlations that make electrons heavier are left out."], "values": {"plasma_frequency_eV": 5.79, "rms_fermi_velocity_1e5_m_per_s": 8.18, "resistivity_times_mean_free_path_1e-16_ohm_m2": 12.4, "lowest_plasma_frequency_eV": 4.99, "highest_plasma_frequency_eV": 6.46, "resistivity_times_mean_free_path_along_best_axis_1e-16_ohm_m2": 9.97, "resistivity_times_mean_free_path_along_worst_axis_1e-16_ohm_m2": 16.2}, "structure": {"origin_choice": 2, "cell": {"a": 4.095, "b": 5.777, "c": 6.518}, "sites": [["Pd", "4e", 0.25, 0.5046, 0.1961], ["Ga", "2a", 0.25, 0.25, 0.8831], ["Bi", "2b", 0.25, 0.75, 0.5917]], "relaxed_in": "r²SCAN", "starting_structure": "a calculated one from the Alexandria database"}, "ground_state": {"method": "r²SCAN", "program": "dft", "energy_above_hull_meV_per_atom": 69, "magnetic_order": "none"}, "notes_on_the_results": {"notes": ["The plasma frequency is 6.46 eV along a, 5.84 along c and 4.99 along b, with a root mean square of 5.79. On their own k-mesh, these sums have 0.37 states per eV and atom at the Fermi level.", "The resistivity times λ is 9.97 × 10⁻¹⁶ Ω m² along a, 12.6 along c and 16.2 along b, with a harmonic mean of 12.4."]}, "run_times": {"this_property": ["r²SCAN single point with band energies (8 atoms, 280 k-points, bands at 96 k-points): 23 s on 4 vCPUs (AMD EPYC).", "r²SCAN single point with band energies, 10 runs (8 atoms, 280 k-points): from 7 s (bands at 216 k-points) to 24 s (bands at 320 k-points) on 16 vCPUs, summing to 2.7 min.", "BoltzTraP2, band interpolation and Boltzmann transport, 4 runs (8 atoms, 5 bands): from 8 s (96 irreducible k-points) to 20 s (1,480 irreducible k-points) on 4 vCPUs (AMD EPYC), summing to 45 s.", "BoltzTraP2, band interpolation and Boltzmann transport (8 atoms, 5 bands, 4,004 irreducible k-points): 97 s on 32 vCPUs (AMD EPYC).", "Together these used 1.7 vCPU-hours."]}}